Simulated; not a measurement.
{"material": "amorphous Ta₂O₅", "defect": "Y in place of Ta", "method": "These results are calculated by density functional theory, in the hybrid HSE06 unless a key names another functional. The film is modelled by 6 periodic cells, with no surface, which were chosen from 8 for a low energy and a wide gap. First the learned potential PET-MAD-S 1.6 quenched them from the melt at about 70 K/ps, with springs to keep hot anions from pairing. r²SCAN then aged each by keeping whichever of over 100 local disturbances lowered it, and r²SCAN+rVV10 relaxed it to zero stress. Plain r²SCAN then relaxed its atoms once more. Each site is a random Ta atom of a cell. The film only relaxes about the defect, and isn't melted or annealed with it, so an impurity that was there during growth may be bonded otherwise. Our plane-wave PAW DFT code relaxed each charge at fixed volume and spin, first in r²SCAN (500 eV) from distorted starts and from the neighbouring charges' structures, and then in HSE06 (450 eV) from the best of those, at Γ. Spin–orbit coupling and zero-point motion are left out. Charged cells have Kumagai and Oba's correction, and vertical levels that of Gake et al., both in our own code, with the film's dielectric constants from perturbation theory in r²SCAN, at Γ in one to three of its cells.", "known_error": "In our tests, mostly on vacancies, H and main-group guests in oxides and nitrides, a site's thermodynamic level in HSE06 moved by 0.05 eV in VASP at the same structures (root mean square), by 0.2 in a cell four times as large, and by 0.2 with 60% more starts, which moved a mean of six sites by 0.1. Most hardly moved, and a few by 1 eV or more. Those starts moved HSE06's vertical levels by 0.4 eV, and formation energies in both HSE06 and r²SCAN by 0.2, apart from two sites in Si₃N₄. Where we compared them, HSE06's gaps of such cells lay from about 1.5 eV under measured ones (SiO₂ and AlN) to about 1 over (Nb₂O₅), so whether a level near an edge is in a real film's gap isn't settled.", "check_against_measurements": "In HSE06, eleven vertical levels in amorphous oxides were 0.9 eV from measured absorption, photoemission and detrapping energies (root mean square), which misses our bar of 0.6, though an absorption also has the attraction that these leave out. The error in a change was 1.2 eV, against 2.1 for predicting none. HSE06's thermodynamic levels in two silicate glasses failed against redox potentials in melts: under 80% of pairs were in order, and changes were worse than predicting none. A melt compensates each charge and these cells don't, and the errors follow the defect's charge, by about 1 eV for each unit.", "definitions": "A level is the Fermi level at which two relaxed charges are equal in energy, whatever barrier lies between them. A vertical level keeps the atoms of its first charge, and has no attraction between electron and hole. Each method's edges are its own highest filled and lowest empty levels of the same cell with nothing added. They can be tail states, and they and the film's own traps can lie on the miscoordinated atoms that a fast quench leaves. U is the level at which a charge gains an electron less that at which it loses one. It is given only at sites where every carrier is on or beside the defect, and the spin on the Y changes in both steps with no bond between anions made or broken, so its mean needn't be the difference of the mean levels. A carrier counts as spread if under about half of it lies in a sphere of 15 atoms' volume. So small a cell can't hold a shallow, hydrogen-like state. A state with no unpaired electron is spin-restricted. Each method has its own state of each charge, which is the lowest that it found, except that one with a spread carrier has to be 0.7 eV lower to count, and one with a carrier trapped elsewhere 0.5 eV. Charges that weren't tried can be lower, as the film itself can trap further carriers. A bond is any contact within 0.45 Å of the covalent radii's sum that no third atom bridges at over 80°. Formation energies have the Fermi level at the method's own valence edge, and exchange atoms with hcp Y and bcc Ta. They leave out what the glass itself gained, where undoing the defect shows a gain. If the Y held all the change, its formal valence would be the charge plus 5. An atom's spin or share is that in its Voronoi cell.", "charges_tried": ["0", "−1", "−2"], "site": "3 of 6", "place_angstrom": [6.67, 9.5, 6.53], "bonds_of_the_Ta_that_was_there_in_r2scan": "O at 1.87, O at 1.94, O at 1.96, O at 2.00, O at 2.08, O at 2.13 Å", "the_host_cells_atoms_by_number_of_bonds_in_r2scan": {"O": {"2": 53, "3": 22}, "Ta": {"5": 11, "6": 16, "7": 3}}, "structure_before_relaxing_made_from_the_r2scan_host": {"lattice_angstrom": [[11.624, -0.407, 0.183], [-0.397, 11.579, -0.076], [0.184, -0.077, 10.814]], "positions_angstrom": {"O1": [2.91, 5.74, 5.23], "O2": [9.47, 3.87, 9.41], "O3": [9.46, 6.57, 5.04], "O4": [4.05, 11.35, 11.11], "O5": [1.87, 8.79, 4.01], "O6": [4.8, 4.68, 3.79], "O7": [8.58, 9.22, 6.25], "O8": [9.9, 10.97, 2.96], "O9": [0.18, 5.49, 5.6], "O10": [2.19, 9.93, 1.69], "O11": [-0.23, 8.32, 6.18], "O12": [9.39, 3.57, 1.46], "O13": [-0.16, 4.14, 3.32], "O14": [2.23, 11.22, 5.72], "O15": [3.24, 1.93, 1.43], "O16": [4.48, 6.99, 6.96], "O17": [4.44, 8.81, 9.88], "O18": [5.48, 8.97, 5.09], "O19": [1.56, 3.87, 1.14], "O20": [4.92, 6.21, 9.63], "O21": [5.24, 0.93, 8.6], "O22": [9.74, 9.31, 0.92], "O23": [8.48, 1.84, 3.33], "O24": [10.16, 2.31, 7.24], "O25": [7.59, 8.34, 3.46], "O26": [4.18, 1.59, 3.75], "O27": [10.09, -0.37, 7.92], "O28": [4.41, 3.44, 9.27], "O29": [1.49, 6.33, 2.96], "O30": [11.2, 1.51, 1.53], "O31": [-0.09, 6.08, 8.19], "O32": [5.13, 4.33, 6.66], "O33": [-0.27, 8.4, 2.58], "O34": [5.94, 2.55, 2.35], "O35": [7.23, 10.84, 2.43], "O36": [6.73, 3.68, 8.77], "O37": [1.76, 13.21, -1.05], "O38": [2.32, 7.27, 9.05], "O39": [6.88, 7.98, 7.79], "O40": [6.9, 8.16, 10.64], "O41": [7.65, 4.67, 3.51], "O42": [7.25, 4.02, 0.59], "O43": [9.58, 0.05, 10.85], "O44": [4.47, 10.83, 3.06], "O45": [11.07, 4.9, 0.4], "O46": [9.02, 6.4, 2.07], "O47": [0.69, 7.58, 11.17], "O48": [9.08, 4.74, 6.98], "O49": [2.39, 8.75, 6.8], "O50": [6.99, 10.84, 4.9], "O51": [8.37, 1.56, 9.04], "O52": [4.29, 4.05, 0.85], "O53": [3.9, 2.04, 6.41], "O54": [9.53, 7.35, 7.84], "O55": [-0.35, 10.74, 5.89], "O56": [5.95, 5.96, 11.87], "O57": [0.88, 0.93, 7.91], "O58": [3.18, -1.08, 8.9], "O59": [7.08, 11.04, 7.51], "O60": [3.07, 7.34, 1.13], "O61": [5.25, 8.53, 2.11], "O62": [0.72, -0.31, 0.19], "O63": [7.61, 5.75, 9.79], "O64": [0.04, 9.92, 8.49], "O65": [0.96, 2.04, 5.49], "O66": [4.92, 9.73, 7.63], "O67": [6.52, 6.42, 5.03], "O68": [2.02, 0.41, 3.39], "O69": [6.92, -0.78, 10.13], "O70": [1.96, 4.55, 9.61], "O71": [7.03, 2.34, 6.74], "O72": [9.84, 0.5, 5.37], "O73": [8.9, 9.35, 9.11], "O74": [9.72, 6.78, 10.38], "O75": [2.49, 3.43, 3.85], "Ta76": [10.29, 7.63, 1.27], "Ta77": [10.3, 11.22, 1.13], "Ta78": [0.98, 6.12, 9.67], "Ta79": [8.75, 0.09, 3.91], "Ta80": [5.81, 4.73, 10.26], "Ta81": [4.82, 5.68, 5.52], "Ta82": [10.14, 9.24, 7.38], "Ta83": [10.43, 6.03, 6.7], "Ta84": [1.26, 9.54, 5.57], "Ta85": [11.37, 3.35, 1.74], "Ta86": [1.44, 5.05, 4.26], "Ta87": [9.15, 4.9, 10.83], "Ta88": [5.32, 2.56, 7.62], "Ta89": [5.12, -0.74, 9.55], "Ta90": [1.64, 8.18, 2.1], "Ta91": [2.95, 3.08, 10.59], "Ta92": [7.98, 7.63, 9.27], "Ta93": [4.91, 7.6, 0.51], "Ta94": [6.03, 9.7, 3.36], "Ta95": [8.53, -0.27, 9.2], "Ta96": [7.65, 3.27, 2.39], "Ta97": [1.54, -0.26, 9.19], "Ta98": [4.18, 3.25, 2.73], "Ta99": [2.67, 1.37, 5.02], "Ta100": [3.47, 0.06, 2.2], "Ta101": [11.16, 0.83, 6.7], "Ta102": [8.04, 6.6, 3.88], "Ta103": [8.47, 3.08, 7.84], "Ta104": [3.69, 8.22, 8.07], "Y105": [6.67, 9.5, 6.53]}}, "gap_in_hse06_ev": 4.79, "gap_in_r2scan_ev": 3.71, "levels": [{"charges": "0/−1", "above_valence_edge_in_hse06_ev": 2.61, "below_conduction_edge_in_hse06_ev": 2.18, "above_valence_edge_in_r2scan_ev": 1.65, "notes_on_hse06": ["Here the spin changes on the atoms beside the Y, and hardly on the Y itself."]}, {"charges": "−1/−2", "above_valence_edge_in_hse06_ev": 1.52, "below_conduction_edge_in_hse06_ev": 3.27, "above_valence_edge_in_r2scan_ev": 0.77, "notes_on_hse06": ["Here the spin changes on the atoms beside the Y, and hardly on the Y itself."]}, {"charges": "0/−2", "above_valence_edge_in_hse06_ev": 2.06, "below_conduction_edge_in_hse06_ev": 2.73, "above_valence_edge_in_r2scan_ev": 1.21}], "vertical_levels": [{"from_charge": "−1", "to_charge": "−2", "above_valence_edge_in_hse06_ev": 3.59, "below_conduction_edge_in_hse06_ev": 1.21}], "states_in_hse06": [{"charge": "0", "unpaired_electrons": 0, "carriers": "on or beside the defect", "lowest_of_the_charges_tried_at_fermi_levels": "below 2.06 eV", "formation_energy_in_r2scan_ev": 1.83, "bonds_of_the_added_Y": "O at 2.16, O at 2.21, O at 2.23, O at 2.24, O at 2.33, O at 2.43, O at 2.54, O at 2.58, O at 2.95 Å", "new_bonds_between_anions": ["O7–O59 at 1.42 Å"], "unpaired_electrons_tried_in_either_method": [0, 2], "starts": {"HSE06": 2, "r²SCAN": 17}, "largest_force_ev_per_angstrom": 0.02, "relaxed_positions_of_atoms_that_moved_over_0.15_angstrom": {"O2": [9.42, 3.64, 9.46], "O3": [9.34, 6.68, 5.12], "O4": [4.01, 11.38, 10.92], "O7": [8.54, 9.57, 6.58], "O10": [2.11, 9.9, 1.55], "O12": [9.39, 3.63, 1.61], "O16": [4.52, 7.17, 6.85], "O18": [5.0, 8.96, 4.52], "O23": [8.41, 1.89, 3.5], "O26": [4.32, 1.85, 4.05], "O27": [10.26, -0.35, 8.03], "O35": [7.33, 10.96, 2.32], "O39": [7.0, 7.53, 7.84], "O44": [4.48, 11.13, 2.82], "O45": [11.09, 4.75, 0.36], "O50": [6.88, 10.77, 4.78], "O51": [8.28, 1.35, 8.75], "O53": [3.79, 2.11, 6.55], "O59": [7.61, 10.37, 7.29], "O61": [5.29, 8.81, 1.76], "O67": [6.44, 6.6, 5.08], "O68": [2.19, 0.52, 3.36], "O69": [6.9, -0.86, 9.81], "O74": [9.82, 6.63, 10.41], "Ta82": [10.32, 9.24, 7.52], "Ta89": [5.09, -0.73, 9.35], "Ta94": [5.91, 9.83, 3.19], "Ta95": [8.63, -0.42, 9.18], "Ta100": [3.38, -0.01, 1.97], "Y105": [6.34, 8.88, 6.2]}}, {"charge": "−1", "unpaired_electrons": 1, "carriers": "on or beside the defect", "formation_energy_in_r2scan_ev": 3.48, "correction_included_in_hse06_ev": 0.08, "bonds_of_the_added_Y": "O at 2.17, O at 2.22, O at 2.25, O at 2.27, O at 2.28, O at 2.36, O at 2.71, O at 2.80 Å", "atoms_with_most_spin": [{"atom": "O59", "spin": 0.87, "from_the_added_atom_angstrom": 2.3, "bonds": "Ta at 2.01, Y at 2.27 Å"}], "other_minima": [{"uncorrected_energy_over_this_in_hse06_ev": 0.19, "unpaired_electrons": 1}, {"uncorrected_energy_over_this_in_hse06_ev": 0.57, "unpaired_electrons": 1}], "unpaired_electrons_tried_in_either_method": [1], "starts": {"HSE06": 3, "r²SCAN": 13}, "largest_force_ev_per_angstrom": 0.041, "relaxed_positions_of_atoms_that_moved_over_0.15_angstrom": {"O4": [4.01, 11.36, 10.96], "O7": [8.74, 9.15, 6.11], "O16": [4.54, 7.11, 6.86], "O18": [5.12, 8.95, 4.58], "O26": [4.32, 1.85, 4.05], "O35": [7.36, 10.93, 2.3], "O39": [6.97, 7.55, 7.86], "O44": [4.53, 11.11, 2.87], "O53": [3.82, 2.1, 6.57], "O57": [0.76, 1.01, 7.99], "O59": [7.1, 10.85, 7.45], "O61": [5.23, 8.82, 1.78], "O67": [6.51, 6.57, 5.07], "O68": [2.21, 0.5, 3.39], "O69": [6.88, -0.82, 9.91], "O74": [9.83, 6.65, 10.39], "Ta89": [5.05, -0.73, 9.37], "Ta94": [5.98, 9.79, 3.19], "Ta100": [3.43, -0.02, 2.02], "Y105": [6.5, 9.01, 6.26]}}, {"charge": "−2", "unpaired_electrons": 0, "lowest_of_the_charges_tried_at_fermi_levels": "above 2.06 eV", "formation_energy_in_r2scan_ev": 4.25, "correction_included_in_hse06_ev": 0.24, "bonds_of_the_added_Y": "O at 2.17, O at 2.23, O at 2.24, O at 2.25, O at 2.27, O at 2.33, O at 2.84, O at 2.91 Å", "unpaired_electrons_tried_in_either_method": [0], "starts": {"HSE06": 2, "r²SCAN": 10}, "largest_force_ev_per_angstrom": 0.023, "relaxed_positions_of_atoms_that_moved_over_0.15_angstrom": {"O2": [9.45, 3.72, 9.46], "O4": [4.03, 11.32, 10.85], "O16": [4.42, 7.15, 6.88], "O17": [4.55, 8.79, 9.71], "O18": [5.12, 9.03, 4.59], "O26": [4.34, 1.89, 4.06], "O35": [7.41, 10.9, 2.34], "O39": [6.92, 7.6, 7.86], "O44": [4.58, 11.14, 2.76], "O49": [2.17, 8.67, 6.78], "O51": [8.33, 1.44, 8.88], "O59": [6.72, 10.65, 7.95], "O61": [5.24, 8.77, 1.81], "O66": [4.6, 9.79, 7.43], "O67": [6.45, 6.58, 5.07], "O68": [2.28, 0.5, 3.32], "O69": [6.9, -0.57, 10.4], "O74": [9.84, 6.65, 10.41], "Ta89": [5.36, -0.78, 9.25], "Ta94": [5.99, 9.82, 3.18], "Ta95": [8.44, -0.39, 9.27], "Ta100": [3.51, -0.03, 1.83], "Ta104": [3.54, 8.32, 8.03], "Y105": [6.46, 9.14, 6.3]}}]}